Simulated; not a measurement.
{"formula": "Ti3NSe3", "space_group": "P2_1/m", "property": "magnetic ground state among collinear orders", "method": {"name": "r²SCAN", "program": "dft", "known_error": "On metals with no moment on V to Ni or in an f shell in our tests, it told rightly whether a magnet has a net moment or is an antiferromagnet in 4 of 7, gave moments to 7 of 18 that have no magnetic order, and made weak magnets' moments several times too large. Its competing phases and elements may have used any of our builds. Put on one zero, their energies agreed within 0.13 meV per atom in nine of ten, but about one magnetic run in fifty ended in another state."}, "notes": ["The moments are spins alone, and a site's is that within a sphere whose radius is about 0.4 of its atom's shortest bond.", "A label such as Ti1 counts that element's sites, in the structure's order."], "caution": "Some of these results are doubtful; see the notes after them.", "structure": {"cell": {"a": 7.05, "b": 3.396, "c": 10.026, "beta": 91.29}, "sites": [["Ti", "2e", 0.088, 0.25, 0.3993], ["Ti", "2e", 0.1151, 0.25, 0.8166], ["Ti", "2e", 0.6971, 0.25, 0.385], ["N", "2e", 0.1157, 0.25, 0.6128], ["Se", "2e", 0.1325, 0.25, 0.1354], ["Se", "2e", 0.6261, 0.25, 0.6248], ["Se", "2e", 0.6311, 0.25, 0.1374]], "relaxed_in": "r²SCAN", "starting_structure": "a calculated one from the Alexandria database"}, "values": {"magnetic_order": "antiferromagnetic", "kind_of_order_is_decided_in_this_method": false, "net_moment_μB_per_formula_unit": 0.0, "site_moments_μB": {"Ti1": [0.1, -0.1], "Ti3": [0.16, -0.16]}, "list_of_orders": [{"order": "the ground state's order (spins opposed in all of the Ti3–Ti3 pairs at 3.39 Å, half at 7.02 Å, all at 7.05 Å and half at 8.32 Å)", "energy_meV_per_magnetic_atom": -1.8}, {"order": "spins opposed in all of the Ti3–Ti3 pairs at 3.39 Å, half at 7.02 Å, none at 7.05 Å and half at 8.32 Å", "energy_meV_per_magnetic_atom": -1.3}, {"order": "parallel spins", "energy_meV_per_magnetic_atom": 0}, {"order": "spins opposed in none of the Ti3–Ti3 pairs at 3.39 Å, none at 7.02 Å, none at 7.05 Å and all at 8.32 Å", "energy_meV_per_magnetic_atom": 0.5}]}, "ground_state": {"method": "r²SCAN", "program": "dft", "energy_above_hull_meV_per_atom": 107}, "notes_on_the_results": {"notes": ["By their coarse meshes of k-points, the list's energies can be several meV off.", "The magnetic order is undecided, since the lowest states are too close to rank with confidence. One of them has a net moment of 0.3 μB per formula unit, and the values are for another. Spins are parallel out to 2.76 Å, and opposed in half of the Ti1–Ti1 pairs at 2.93 Å and in half of the Ti1–Ti3 pairs at 3.12 Å. The pairs that N or Se bridges at over 140° are Ti–N–Ti at 4.37 Å (177°), all opposed; and Ti–Se–Ti at 5.48 Å (172°), all parallel. DFT often gives a metal weak moments that the real one lacks, so this one's may not be real.", "This is the lowest state found from 13 collinear starts. The list's distances and energies, per magnetic atom, are from rougher runs with fewer k-points, on the structure relaxed from parallel spins. With the two compared states relaxed and with the full k-points, this state lies 1.8 meV per magnetic atom below parallel spins. The list leaves out the state without moments, which lies at +2.2. The atoms that count as magnetic here are 2/3 of the Ti."]}}